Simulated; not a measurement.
{"formula": "La2Pd3GeSi4", "space_group": "P-4m2", "property": "band gap", "method": {"name": "HSE06, without phonons or spin–orbit coupling", "program": "dft", "known_error": "In our tests HSE06 closed several narrow gaps, of up to 0.3 eV, and an optical one of 0.75 eV. A zero can also be false where the real crystal has a lower symmetry."}, "values": {"band_gap_eV": 0.0}, "structure": {"cell": {"a": 4.323, "c": 9.927}, "sites": [["La", "2g", 0, 0.5, 0.2544], ["Pd", "1a", 0, 0, 0], ["Pd", "2g", 0, 0.5, 0.6186], ["Ge", "1b", 0.5, 0.5, 0], ["Si", "1c", 0.5, 0.5, 0.5], ["Si", "1d", 0, 0, 0.5], ["Si", "2g", 0, 0.5, 0.8642]], "relaxed_in": "r²SCAN", "starting_structure": "a calculated one from the Alexandria database"}, "ground_state": {"method": "r²SCAN", "program": "dft", "energy_above_hull_meV_per_atom": 52, "band_gap_eV": 0.0, "magnetic_order": "none"}, "run_times": {"this_property": ["HSE06 single point with band energies (10 atoms, 147 k-points, bands at 7 k-points): 38 s on 16 vCPUs (AMD EPYC)."]}}